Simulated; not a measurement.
{"formula": "FeCoAl12", "space_group": "Amm2", "property": "magnetic ground state among collinear orders", "method": {"name": "r²SCAN", "program": "dft", "known_error": "On metals of V to Ni other than oxides and halides in our tests, it told rightly whether a magnet has a net moment or is an antiferromagnet in 82 of 96, made strong magnets' net moments 14% too large on average, and gave moments to 13 of 22 that have no magnetic order. Its competing phases and elements may have used one too. Put on one zero, their energies agreed within 0.13 meV per atom in nine of ten, but about one magnetic run in fifty ended in another state."}, "notes": ["r²SCAN puts the magnetic metals Cr, Fe and Co too low in energy beside many of their compounds, so one that has been made can seem unstable, most of all where that element is among its competing phases."], "values": {"magnetic_order": "none", "kind_of_order_is_decided_in_this_method": true, "net_moment_μB_per_formula_unit": 0.0}, "structure": {"cell": {"a": 8.677, "b": 7.371, "c": 6.412}, "sites": [["Fe", "2a", 0, 0, 0], ["Co", "2b", 0.5, 0, 0.0762], ["Al", "4c", 0.1515, 0, 0.6866], ["Al", "4c", 0.3481, 0, 0.392], ["Al", "4d", 0, 0.1808, 0.3318], ["Al", "4e", 0.5, 0.1816, 0.745], ["Al", "8f", 0.2499, 0.1779, 0.0378]], "relaxed_in": "r²SCAN", "starting_structure": "a guess, made by putting other elements into another crystal's structure, and relaxing or resizing it with learned potentials"}, "ground_state": {"method": "r²SCAN", "program": "dft", "energy_above_hull_meV_per_atom": 31}, "notes_on_the_results": {"notes": ["No lower state came from starting with parallel or opposed spins."]}}